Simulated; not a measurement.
{"formula": "AgPdSe2", "space_group": "R3m", "property": "orbital make-up of the electronic states", "method": {"name": "r²SCAN, with Löwdin's projections of the states", "program": "our DFT code", "known_error": "In our tests on 61 crystals, our DFT code and VASP agreed within 0.05 eV on a centre and 1 point on a share nine times in ten, but another choice of orbitals often changes a share by 10 to 60% of itself, and typically moves a centre by 0.1 eV, or by 0.3 for an early metal's d and 0.7 for a metal's p."}, "notes": ["Our DFT code projects the states on free atoms' orbitals, made orthogonal by Löwdin's method, and our own script averages over energy, so counts and shares are approximate.", "A shell's centre is the mean energy of the middle 80% of its filled states, over all its element's atoms, and its marks are the means around their 10% and 90% points. Its count includes its share of the bonds, so a formally empty shell has one too.", "Energies are from the Fermi level, and states are counted down to −12 eV, or −17 for Se 4p. A shell may have gaps between its marks, so its centre is a mean and needn't be a level. Weight in a distant band can pull a mark far out, and the centre too.", "Densities of states are of both spins, and are converged to about 5%, except beside narrow peaks and in dips. Those at the Fermi level are averaged over about 0.1 eV, so beside a steep edge they take in its tail.", "The rest of the states lies in shells that aren't named, such as most elements' outer s, or in no orbital, as between the atoms. Most metals' empty p shells aren't projected on, so their neighbours' counts and shares take in part of that weight.", "These states are calculated without spin–orbit coupling, which would split Se 4p."], "structure": {"cell": {"a": 3.815, "c": 20.57}, "sites": [["Ag", "3a", 0, 0, 0], ["Pd", "3a", 0, 0, 0.1494], ["Se", "3a", 0, 0, 0.4145], ["Se", "3a", 0, 0, 0.8776]], "relaxed_in": "r²SCAN", "starting_structure": "a calculated one from the Alexandria database"}, "values": {"filled_shells": {"Ag 4d": {"electrons_per_atom": 9.8, "centre_eV": -4.25, "lower_mark_eV": -5.5, "upper_mark_eV": -2.9}, "Pd 4d": {"electrons_per_atom": 8.9, "centre_eV": -3.63, "lower_mark_eV": -5.5, "upper_mark_eV": -1.8}, "Se 4p": {"electrons_per_atom": 4.5, "centre_eV": -3.71, "lower_mark_eV": -6.0, "upper_mark_eV": -1.0}}, "states_at_the_fermi_level_per_eV_per_atom": 0.64, "mean_states_per_eV_per_atom_in_ranges_from_the_fermi_level": {"−1.5 to 0 eV": 0.42, "−0.3 to 0 eV": 0.59, "0 to 0.3 eV": 0.53, "0 to 1.5 eV": 0.5}, "shares_at_the_fermi_level_percent": {"Se 4p": 50, "Pd 4d": 32, "Ag 4d": 3, "the rest": 15}, "states_at_the_fermi_level_per_eV_per_atom_of_its_element": {"Ag 4d": 0.085, "Pd 4d": 0.8, "Se 4p": 0.64}}, "ground_state": {"method": "r²SCAN", "program": "our DFT code", "energy_above_hull_meV_per_atom": 98, "magnetic_order": "none"}, "notes_on_the_results": {"notes": ["Within 1.5 eV of the Fermi level the density of states, per eV and atom and averaged over about 0.1 eV, is highest (0.81) at +0.65 eV. It stays above half of that from −0.33 to +1.13 eV. Within 1.5 eV of the Fermi level it is lowest (0.010) at the upper end of that range."]}, "run_times": {"this_property": ["Our DFT code, r²SCAN single point with density of states (4 atoms, 11×11×11 k-mesh, 20×20×20 k-mesh for the density of states): 12 s on 16 vCPUs (AMD EPYC)."]}}